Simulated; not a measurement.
{"formula": "YIn2AlSe6", "space_group": "C2/c", "property": "electric field gradients and quadrupole couplings", "method": {"name": "r²SCAN+rVV10", "program": "dft", "known_error": "In our tests on 74 crystals, 83 quadrupole couplings of various elements lay typically 10% from the measured ones, and within 25% four times in five, though small ones can be far off."}, "notes": ["The gradients are for atoms at rest. Vzz is the tensor's principal value of largest size. A coupling is the size of eQVzz/h, for the isotope's tabulated quadrupole moment Q (Stone, IAEA, INDC(NDS)-0833, 2021). A site's number counts its element's sites in the structure's order.", "Spin–orbit coupling is left out, which can move the gradients at and beside In. In our tests it moved some heavy elements' by next to nothing, and Bi's in Bi₂Se₃ by over half.", "The remaining notes are on the crystal's structure and ground state.", "The gap in r²SCAN+rVV10 is typically 20 to 30% too narrow, by our tests."], "caution": "Some of these results are doubtful; see the notes after them.", "values": {"sites": {"Y": {"Vzz_1e21_V_per_m2": -4.72, "asymmetry": 0.21}, "In": {"Vzz_1e21_V_per_m2": -11.5, "asymmetry": 0.52, "isotope": "115In", "quadrupole_coupling_size_MHz": 214, "highest_NQR_line_MHz": 34.9}, "Al": {"Vzz_1e21_V_per_m2": -1.49, "asymmetry": 1.0, "isotope": "27Al", "quadrupole_coupling_size_MHz": 5.28, "highest_NQR_line_MHz": 1.4}, "Se1": {"Vzz_1e21_V_per_m2": -20.6, "asymmetry": 0.75}, "Se2": {"Vzz_1e21_V_per_m2": 11.3, "asymmetry": 0.55}, "Se3": {"Vzz_1e21_V_per_m2": 13.2, "asymmetry": 0.98}}}, "structure": {"cell": {"a": 12.682, "b": 13.592, "c": 6.95, "beta": 111.09}, "sites": [["Y", "4e", 0, 0.0944, 0.25], ["In", "8f", 0.112, 0.4113, 0.1499], ["Al", "4e", 0, 0.8308, 0.25], ["Se", "8f", 0.1271, 0.2263, 0.079], ["Se", "8f", 0.1326, 0.0646, 0.6712], ["Se", "8f", 0.1212, 0.4091, 0.5345]], "relaxed_in": "r²SCAN+rVV10", "starting_structure": "a calculated one from the Alexandria database"}, "ground_state": {"method": "r²SCAN+rVV10", "program": "dft", "energy_above_hull_meV_per_atom": 77, "magnetic_order": "none"}, "notes_on_the_results": {"notes": ["By Löwdin's projections, Al's p orbital along the axis of Vzz holds 0.61 electrons, and the two across it 0.55 each on average. These counts move charge from anions to cations, so they compare only between sites with like neighbours, and to about 0.03 electron. In our tests an imbalance of under 0.2 electron followed the gradient poorly.", "Where the asymmetry is near 1, Vzz's sign and axis say little.", "The remaining notes are on the crystal's structure and ground state.", "The crystal's strongest bonds, judged by their lengths, formed layers before its relaxation, and now form a three-dimensional network."]}, "run_times": {"this_property": ["r²SCAN+rVV10 single point with electric field gradients (20 atoms, 75 k-points): 22 s on 16 vCPUs (AMD EPYC).", "r²SCAN+rVV10 single point (20 atoms, 75 k-points): 30 s on 16 vCPUs (AMD EPYC).", "Together these used 14 vCPU-minutes."]}}